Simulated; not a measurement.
{"formula": "Ba4PtTi2O10", "space_group": "Cmce", "property": "infrared spectrum", "method": {"name": "r²SCAN, from the harmonic vibrations at Γ and the Born charges", "program": "dft", "known_error": "In our tests of r²SCAN on 200 measured infrared and Raman lines of 41 crystals, half of the frequencies were within 1.6% and nine in ten within 7%, soft ones worst, but no intensity was compared with a measurement."}, "notes": ["By symmetry, the optical modes are 14Ag + 10B1g + 9B2g + 15B3g, seen in Raman spectra alone; 16B1u + 15B2u + 10B3u, seen in infrared spectra alone; and 10Au, seen in neither.", "Only a few kinds of bond are examined in naming a mode's motion, so it may also stretch others.", "The lines are at their harmonic, transverse frequencies. Stability away from Γ wasn't calculated. Intensities are areas, averaged over directions and for a mole of the formula as it's written. A relative one has the largest as 100, and is null where symmetry forbids the line. Brackets give the direction of the field that is absorbed. Only the main shares of the kinetic energy are given.", "The values leave out spin–orbit coupling.", "The remaining notes are on the crystal's structure and ground state.", "In our tests on compounds of Rh, Ir, Pd, Pt or Au with oxygen or a halogen, the gap in r²SCAN was typically 30 to 50% narrower than HSE06's, which may itself be too wide.", "With spin–orbit coupling a gap in r²SCAN is usually too narrow, so it needn't be nearer the real one than the gap without."], "caution": "The crystal's structure or ground state is in some doubt; see the notes after the results.", "structure": {"cell": {"a": 5.786, "b": 13.403, "c": 13.134}, "sites": [["Ba", "8f", 0, 0.0306, 0.3593], ["Ba", "8f", 0, 0.2346, 0.1049], ["Pt", "4a", 0, 0, 0], ["Ti", "8f", 0, 0.1368, 0.8444], ["O", "8e", 0.25, 0.3767, 0.25], ["O", "8f", 0, 0.0352, 0.151], ["O", "8f", 0, 0.2302, 0.351], ["O", "16g", 0.2251, 0.1095, 0.9615]], "relaxed_in": "r²SCAN", "starting_structure": "a calculated one from the Materials Project"}, "values": {"infrared_active_lines": 41, "strongest_line_cm-1": 522, "its_intensity_km_per_mol": 2764, "total_intensity_km_per_mol": 16741, "highest_polar_longitudinal_frequency_cm-1": 806, "lines": [{"frequency_cm-1": 55, "symmetry": "B1u (∥ c)", "relative_intensity": 7, "raman_active": false, "kinetic_energy": "Ba 48%, O 24%, Pt 22%"}, {"frequency_cm-1": 58, "symmetry": "Ag", "relative_intensity": null, "raman_active": true, "kinetic_energy": "Ba 86%"}, {"frequency_cm-1": 59, "symmetry": "B1g", "relative_intensity": null, "raman_active": true, "kinetic_energy": "Ba 63%, O 21%, Ti 16%"}, {"frequency_cm-1": 64, "symmetry": "B1u (∥ c)", "relative_intensity": 1, "raman_active": false, "kinetic_energy": "Ba 82%"}, {"frequency_cm-1": 64, "symmetry": "B2u (∥ b)", "relative_intensity": 0, "raman_active": false, "kinetic_energy": "Ba 96%"}, {"frequency_cm-1": 65, "symmetry": "Au", "relative_intensity": null, "raman_active": false, "kinetic_energy": "Ba 70%, Pt 22%"}, {"frequency_cm-1": 69, "symmetry": "Ag", "relative_intensity": null, "raman_active": true, "kinetic_energy": "Ba 82%"}, {"frequency_cm-1": 78, "symmetry": "B3g", "relative_intensity": null, "raman_active": true, "kinetic_energy": "Ba 96%"}, {"frequency_cm-1": 87, "symmetry": "B3g", "relative_intensity": null, "raman_active": true, "kinetic_energy": "Ba 97%"}, {"frequency_cm-1": 89, "symmetry": "B1u (∥ c)", "relative_intensity": 6, "raman_active": false, "kinetic_energy": "Ba 73%"}, {"frequency_cm-1": 91, "symmetry": "B2u (∥ b)", "relative_intensity": 1, "raman_active": false, "kinetic_energy": "Ba 79%, Pt 15%"}, {"frequency_cm-1": 93, "symmetry": "B2g", "relative_intensity": null, "raman_active": true, "kinetic_energy": "Ba 98%"}, {"frequency_cm-1": 93, "symmetry": "B3u (∥ a)", "relative_intensity": 6, "raman_active": false, "kinetic_energy": "Ba 81%"}, {"frequency_cm-1": 102, "symmetry": "Au", "relative_intensity": null, "raman_active": false, "kinetic_energy": "Ba 65%, Pt 28%"}, {"frequency_cm-1": 103, "symmetry": "B1g", "relative_intensity": null, "raman_active": true, "kinetic_energy": "Ba 97%"}, {"frequency_cm-1": 105, "symmetry": "B3g", "relative_intensity": null, "raman_active": true, "kinetic_energy": "Ba 95%"}, {"frequency_cm-1": 107, "symmetry": "Ag", "relative_intensity": null, "raman_active": true, "kinetic_energy": "Ba 98%"}, {"frequency_cm-1": 109, "symmetry": "B2g", "relative_intensity": null, "raman_active": true, "kinetic_energy": "Ba 83%, O 17%"}, {"frequency_cm-1": 113, "symmetry": "B2u (∥ b)", "relative_intensity": 4, "raman_active": false, "kinetic_energy": "O 37%, Pt 33%, Ba 28%"}, {"frequency_cm-1": 115, "symmetry": "B1u (∥ c)", "relative_intensity": 0, "raman_active": false, "kinetic_energy": "Ba 54%, Pt 37%"}, {"frequency_cm-1": 115, "symmetry": "B3u (∥ a)", "relative_intensity": 6, "raman_active": false, "kinetic_energy": "Pt 42%, Ba 37%, O 19%"}, {"frequency_cm-1": 117, "symmetry": "B3g", "relative_intensity": null, "raman_active": true, "kinetic_energy": "Ba 95%"}, {"frequency_cm-1": 118, "symmetry": "B1g", "relative_intensity": null, "raman_active": true, "kinetic_energy": "O 58%, Ba 32%"}, {"frequency_cm-1": 120, "symmetry": "Au", "relative_intensity": null, "raman_active": false, "kinetic_energy": "Ba 57%, Pt 29%"}, {"frequency_cm-1": 124, "symmetry": "Ag", "relative_intensity": null, "raman_active": true, "kinetic_energy": "Ba 75%, O 22%"}, {"frequency_cm-1": 125, "symmetry": "B1u (∥ c)", "relative_intensity": 9, "raman_active": false, "kinetic_energy": "Ba 78%, Pt 16%"}, {"frequency_cm-1": 126, "symmetry": "B3u (∥ a)", "relative_intensity": 21, "raman_active": false, "kinetic_energy": "O 64%, Ba 23%"}, {"frequency_cm-1": 127, "symmetry": "B2u (∥ b)", "relative_intensity": 8, "raman_active": false, "kinetic_energy": "Pt 45%, Ba 24%, O 20%"}, {"frequency_cm-1": 135, "symmetry": "B2u (∥ b)", "relative_intensity": 4, "raman_active": false, "kinetic_energy": "Ba 93%"}, {"frequency_cm-1": 148, "symmetry": "B2g", "relative_intensity": null, "raman_active": true, "kinetic_energy": "O 79%, Ba 17%"}, {"frequency_cm-1": 151, "symmetry": "Au", "relative_intensity": null, "raman_active": false, "kinetic_energy": "O 89%"}, {"frequency_cm-1": 152, "symmetry": "Ag", "relative_intensity": null, "raman_active": true, "kinetic_energy": "O 46%, Ba 46%"}, {"frequency_cm-1": 153, "symmetry": "B2u (∥ b)", "relative_intensity": 8, "raman_active": false, "kinetic_energy": "O 55%, Pt 20%, Ba 18%"}, {"frequency_cm-1": 165, "symmetry": "B1g", "relative_intensity": null, "raman_active": true, "kinetic_energy": "O 91%"}, {"frequency_cm-1": 166, "symmetry": "B3g", "relative_intensity": null, "raman_active": true, "kinetic_energy": "O 52%, Ti 38%"}, {"frequency_cm-1": 193, "symmetry": "B3u (∥ a)", "relative_intensity": 0, "raman_active": false, "kinetic_energy": "O 86%"}, {"frequency_cm-1": 200, "symmetry": "B1u (∥ c)", "relative_intensity": 0, "raman_active": false, "kinetic_energy": "O 46%, Pt 31%, Ti 19%"}, {"frequency_cm-1": 202, "symmetry": "B3g", "relative_intensity": null, "raman_active": true, "kinetic_energy": "O 84%"}, {"frequency_cm-1": 204, "symmetry": "Ag", "relative_intensity": null, "raman_active": true, "kinetic_energy": "O 60%, Ti 32%"}, {"frequency_cm-1": 210, "symmetry": "B2g", "relative_intensity": null, "raman_active": true, "kinetic_energy": "O 97%"}, {"frequency_cm-1": 212, "symmetry": "B1g", "relative_intensity": null, "raman_active": true, "kinetic_energy": "O 100%"}, {"frequency_cm-1": 223, "symmetry": "B1u (∥ c)", "relative_intensity": 0, "raman_active": false, "kinetic_energy": "O 53%, Ti 39%"}, {"frequency_cm-1": 233, "symmetry": "B3g", "relative_intensity": null, "raman_active": true, "kinetic_energy": "O 49%, Ti 48%"}, {"frequency_cm-1": 235, "symmetry": "B2u (∥ b)", "relative_intensity": 0, "raman_active": false, "kinetic_energy": "O 37%, Ti 35%, Pt 25%"}, {"frequency_cm-1": 243, "symmetry": "B2g", "relative_intensity": null, "raman_active": true, "kinetic_energy": "O 98%"}, {"frequency_cm-1": 244, "symmetry": "Ag", "relative_intensity": null, "raman_active": true, "kinetic_energy": "O 83%, Ti 15%"}, {"frequency_cm-1": 256, "symmetry": "B3u (∥ a)", "relative_intensity": 40, "raman_active": false, "kinetic_energy": "Ti 59%, O 39%"}, {"frequency_cm-1": 257, "symmetry": "B1u (∥ c)", "relative_intensity": 20, "raman_active": false, "kinetic_energy": "Ti 52%, O 41%"}, {"frequency_cm-1": 263, "symmetry": "B1g", "relative_intensity": null, "raman_active": true, "kinetic_energy": "O 99%"}, {"frequency_cm-1": 283, "symmetry": "Au", "relative_intensity": null, "raman_active": false, "kinetic_energy": "O 93%"}, {"frequency_cm-1": 286, "symmetry": "B3g", "relative_intensity": null, "raman_active": true, "kinetic_energy": "O 78%, Ti 21%"}, {"frequency_cm-1": 287, "symmetry": "B1g", "relative_intensity": null, "raman_active": true, "kinetic_energy": "Ti 64%, O 32%"}, {"frequency_cm-1": 290, "symmetry": "B3u (∥ a)", "relative_intensity": 0, "raman_active": false, "kinetic_energy": "O 99%"}, {"frequency_cm-1": 301, "symmetry": "Au", "relative_intensity": null, "raman_active": false, "kinetic_energy": "O 97%"}, {"frequency_cm-1": 310, "symmetry": "B2u (∥ b)", "relative_intensity": 12, "raman_active": false, "kinetic_energy": "O 80%, Ti 17%"}, {"frequency_cm-1": 312, "symmetry": "B1u (∥ c)", "relative_intensity": 70, "raman_active": false, "kinetic_energy": "O 67%, Ti 29%"}, {"frequency_cm-1": 317, "symmetry": "Ag", "relative_intensity": null, "raman_active": true, "kinetic_energy": "O 69%, Ti 30%"}, {"frequency_cm-1": 322, "symmetry": "B3u (∥ a)", "relative_intensity": 13, "raman_active": false, "kinetic_energy": "O 93%"}, {"frequency_cm-1": 328, "symmetry": "B2g", "relative_intensity": null, "raman_active": true, "kinetic_energy": "O 100%"}, {"frequency_cm-1": 342, "symmetry": "B2u (∥ b)", "relative_intensity": 16, "raman_active": false, "kinetic_energy": "O 59%, Ti 35%"}, {"frequency_cm-1": 347, "symmetry": "B1u (∥ c)", "relative_intensity": 4, "raman_active": false, "kinetic_energy": "O 89%"}, {"frequency_cm-1": 362, "symmetry": "B1g", "relative_intensity": null, "raman_active": true, "kinetic_energy": "O 100%", "motion": "stretches Ti–O"}, {"frequency_cm-1": 362, "symmetry": "Au", "relative_intensity": null, "raman_active": false, "kinetic_energy": "O 98%"}, {"frequency_cm-1": 376, "symmetry": "B3g", "relative_intensity": null, "raman_active": true, "kinetic_energy": "O 98%"}, {"frequency_cm-1": 377, "symmetry": "B2g", "relative_intensity": null, "raman_active": true, "kinetic_energy": "O 100%"}, {"frequency_cm-1": 383, "symmetry": "Au", "relative_intensity": null, "raman_active": false, "kinetic_energy": "Ti 49%, O 49%", "motion": "stretches Ti–O"}, {"frequency_cm-1": 384, "symmetry": "Ag", "relative_intensity": null, "raman_active": true, "kinetic_energy": "O 82%, Ti 17%"}, {"frequency_cm-1": 395, "symmetry": "B3u (∥ a)", "relative_intensity": 0, "raman_active": false, "kinetic_energy": "O 100%", "motion": "stretches Ti–O"}, {"frequency_cm-1": 400, "symmetry": "B3g", "relative_intensity": null, "raman_active": true, "kinetic_energy": "O 86%"}, {"frequency_cm-1": 404, "symmetry": "Au", "relative_intensity": null, "raman_active": false, "kinetic_energy": "O 68%, Ti 31%"}, {"frequency_cm-1": 406, "symmetry": "B2u (∥ b)", "relative_intensity": 5, "raman_active": false, "kinetic_energy": "O 90%"}, {"frequency_cm-1": 413, "symmetry": "B1u (∥ c)", "relative_intensity": 0, "raman_active": false, "kinetic_energy": "O 91%"}, {"frequency_cm-1": 420, "symmetry": "B2g", "relative_intensity": null, "raman_active": true, "kinetic_energy": "Ti 89%", "motion": "stretches Ti–O"}, {"frequency_cm-1": 422, "symmetry": "B2u (∥ b)", "relative_intensity": 2, "raman_active": false, "kinetic_energy": "O 70%, Ti 27%"}, {"frequency_cm-1": 432, "symmetry": "B1u (∥ c)", "relative_intensity": 30, "raman_active": false, "kinetic_energy": "O 96%", "motion": "stretches Ti–O"}, {"frequency_cm-1": 433, "symmetry": "Ag", "relative_intensity": null, "raman_active": true, "kinetic_energy": "O 67%, Ti 33%"}, {"frequency_cm-1": 472, "symmetry": "B3g", "relative_intensity": null, "raman_active": true, "kinetic_energy": "O 74%, Ti 25%", "motion": "stretches Ti–O"}, {"frequency_cm-1": 502, "symmetry": "Ag", "relative_intensity": null, "raman_active": true, "kinetic_energy": "O 66%, Ti 33%", "motion": "stretches Ti–O"}, {"frequency_cm-1": 506, "symmetry": "B2u (∥ b)", "relative_intensity": 32, "raman_active": false, "kinetic_energy": "O 80%, Ti 16%"}, {"frequency_cm-1": 510, "symmetry": "B1u (∥ c)", "relative_intensity": 41, "raman_active": false, "kinetic_energy": "O 85%"}, {"frequency_cm-1": 522, "symmetry": "B3u (∥ a)", "relative_intensity": 100, "raman_active": false, "kinetic_energy": "O 85%", "motion": "stretches Ti–O"}, {"frequency_cm-1": 540, "symmetry": "Au", "relative_intensity": null, "raman_active": false, "kinetic_energy": "O 78%"}, {"frequency_cm-1": 543, "symmetry": "B1g", "relative_intensity": null, "raman_active": true, "kinetic_energy": "O 98%", "motion": "stretches Ti–O"}, {"frequency_cm-1": 557, "symmetry": "B3u (∥ a)", "relative_intensity": 15, "raman_active": false, "kinetic_energy": "O 97%", "motion": "stretches Ti–O"}, {"frequency_cm-1": 563, "symmetry": "B2u (∥ b)", "relative_intensity": 20, "raman_active": false, "kinetic_energy": "O 85%"}, {"frequency_cm-1": 564, "symmetry": "Ag", "relative_intensity": null, "raman_active": true, "kinetic_energy": "O 99%"}, {"frequency_cm-1": 565, "symmetry": "B1u (∥ c)", "relative_intensity": 0, "raman_active": false, "kinetic_energy": "O 88%"}, {"frequency_cm-1": 570, "symmetry": "B2g", "relative_intensity": null, "raman_active": true, "kinetic_energy": "O 100%"}, {"frequency_cm-1": 573, "symmetry": "B3g", "relative_intensity": null, "raman_active": true, "kinetic_energy": "O 96%"}, {"frequency_cm-1": 575, "symmetry": "B1g", "relative_intensity": null, "raman_active": true, "kinetic_energy": "O 100%"}, {"frequency_cm-1": 587, "symmetry": "B2u (∥ b)", "relative_intensity": 2, "raman_active": false, "kinetic_energy": "O 81%"}, {"frequency_cm-1": 603, "symmetry": "Ag", "relative_intensity": null, "raman_active": true, "kinetic_energy": "O 99%"}, {"frequency_cm-1": 605, "symmetry": "B3g", "relative_intensity": null, "raman_active": true, "kinetic_energy": "O 100%"}, {"frequency_cm-1": 659, "symmetry": "B1u (∥ c)", "relative_intensity": 9, "raman_active": false, "kinetic_energy": "O 78%, Ti 22%", "motion": "stretches Ti–O"}, {"frequency_cm-1": 676, "symmetry": "B3g", "relative_intensity": null, "raman_active": true, "kinetic_energy": "O 77%, Ti 23%", "motion": "stretches Ti–O"}, {"frequency_cm-1": 719, "symmetry": "B2u (∥ b)", "relative_intensity": 73, "raman_active": false, "kinetic_energy": "O 82%, Ti 18%", "motion": "stretches Ti–O"}, {"frequency_cm-1": 724, "symmetry": "Ag", "relative_intensity": null, "raman_active": true, "kinetic_energy": "O 82%, Ti 18%", "motion": "stretches Ti–O"}, {"frequency_cm-1": 779, "symmetry": "B1u (∥ c)", "relative_intensity": 20, "raman_active": false, "kinetic_energy": "O 96%", "motion": "stretches Ti–O"}, {"frequency_cm-1": 804, "symmetry": "B3g", "relative_intensity": null, "raman_active": true, "kinetic_energy": "O 94%", "motion": "stretches Ti–O"}]}, "ground_state": {"method": "r²SCAN", "program": "dft", "energy_above_hull_meV_per_atom": 0, "magnetic_order": "none"}, "notes_on_the_results": {"notes": ["The Born charges, as means over directions and each element's atoms, are 2.88 for Ba, 2.00 for Pt, 5.13 for Ti and −2.38 for O. A line's dipole needn't follow from the mean Born charges, since their principal values run from 2.20 to 3.71 for Ba, from 1.44 to 2.74 for Pt, from 4.22 to 6.04 for Ti and from −5.64 to −1.34 for O.", "The remaining notes are on the crystal's structure and ground state.", "The ground state's band edges weren't searched for again with spin–orbit coupling, so its gap with that may be too wide."]}, "run_times": {"this_property": ["r²SCAN DFPT Γ-point phonons, permittivity and Born charges with their ground state (34 atoms, 30 k-points, further k-points of its own for the field's response): 3.3 min on 16 vCPUs (AMD EPYC)."]}}